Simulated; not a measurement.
{"formula": "Rb6NpO6", "space_group": "R-3", "property": "relaxed structure and formation energy", "method": {"name": "r²SCAN", "program": "dft", "known_error": "On compounds of Pa to Cm in our tests, with or without rVV10, it missed over 50 measured formation enthalpies by 0.07 to 0.08 eV per atom and 147 volumes by 2.2% on average."}, "notes": ["A learned potential took the relaxation's first steps, and DFT finished it. No distortion of lower symmetry was looked for, except any that an order of spins or orbitals brings, so the crystal may be unstable against one.", "The values with spin–orbit coupling rest on a further run, with no atom moved and the spins started along c. All the others leave it out. With Pa to Cm we haven't tested the coupling's effect on the formation energy against measurement, and it can differ much between functionals and between programs.", "The hull is built from a list of measured and predicted phases of these elements, in the same method. Most of those were relaxed by a learned potential and then loosely by DFT, which in a few left the potential's cell as it was.", "In our tests the cohesive energies of Th to Cm missed by up to 1 eV per atom.", "The formation energy is relative to bcc Rb, α-Np and O₂ molecules.", "Our list of phases has no other structure of this formula, so none was compared.", "A partly filled 5f shell has several states in r²SCAN, and a calculation can end in one that is up to 0.1 eV per atom above the lowest, with another gap and another ranking of the magnetic orders.", "The moments on neptunium are the spins alone, without the orbital moment, which opposes the spin and is usually as large or larger. The real moments on neptunium, and their order, may be quite different, or they may vanish.", "Neptunium has no stable isotope, so this crystal is radioactive.", "With spin–orbit coupling a gap in r²SCAN is usually too narrow, so it needn't be nearer the real one than the gap without.", "r²SCAN can choose the wrong magnetic order, or give one to a crystal that really has none."], "caution": "Some of these results are doubtful; see the notes after them.", "structure": {"cell": {"a": 10.47, "c": 8.863}, "sites": [["Rb", "18f", 0.0474, 0.255, 0.6666], ["Np", "3a", 0, 0, 0], ["O", "18f", 0.0345, 0.1786, 0.1366]], "relaxed_in": "r²SCAN", "before_relaxation": {"source": "a guess, made by putting other elements into another crystal's structure, and relaxing or resizing it with learned potentials", "space_group": "R-3", "cell": {"a": 10.314, "c": 9.228}, "sites": [["Rb", "18f", 0.0454, 0.251, 0.6714], ["Np", "3a", 0, 0, 0], ["O", "18f", 0.0362, 0.1806, 0.1323]]}}, "values": {"formation_energy_eV_per_atom": -2.057, "energy_above_hull_meV_per_atom": 0, "cohesive_energy_eV_per_atom": 4.05, "band_gap_eV": 1.72, "gap_is_direct": true, "least_direct_gap_eV": 1.72, "density_g_per_cm3": 5.01, "volume_Å3_per_atom": 21.58, "magnetic_order": "ferromagnetic", "kind_of_order_is_decided_in_this_method": false, "net_moment_μB_per_formula_unit": 1.0, "formation_energy_with_spin_orbit_eV_per_atom": -2.078, "band_gap_with_spin_orbit_eV": 1.6, "dimensions_of_bonding": 3, "is_polar": false, "nearest_neighbours_Å": {"Np–O": 2.1, "Rb–O": 2.73}, "neighbours": {"Rb": "5 O (4 at 2.73 to 2.82 and 1 at 3.24 Å)", "Np": "6 O at 2.10 Å [NpO₆ octahedron]", "O": "1 Np at 2.10 Å and 5 Rb (4 at 2.73 to 2.82 and 1 at 3.24 Å)"}, "shortest_distances_of_other_pairs_Å": {"Rb–Rb": 3.56, "Rb–Np": 3.83}, "lowest_mixture_of_other_formulas": [{"formula": "Rb5NpO6", "space_group": "C2/m", "share_of_atoms": 0.659, "formation_energy_eV_per_atom": -2.163, "structure_is_by_analogy": true}, {"formula": "Rb12NpO7", "space_group": "R-3", "share_of_atoms": 0.22, "formation_energy_eV_per_atom": -1.495, "structure_is_by_analogy": true}, {"formula": "Rb5NpO5", "space_group": "C2/m", "share_of_atoms": 0.121, "formation_energy_eV_per_atom": -2.091, "structure_is_from": "Alexandria"}], "energy_above_that_mixture_meV_per_atom": -49}, "notes_on_the_results": {"notes": ["The lowest orders that were compared lie within 1 meV per magnetic atom of each other, so in this method the crystal would order only below about 10 K, if at all, unless other pairs of spins couple more strongly.", "The relaxed crystal is itself among the listed phases, one built by analogy with a form of Li₆UO₆.", "The magnetic order is undecided, since the lowest states are too close to rank with confidence.", "The band gap is direct, at Γ. Both edges of the gap belong to the majority spin. r²SCAN puts the filled 5f levels of neptunium too high and the empty ones too low, so the real gap may be much wider than r²SCAN's, as it was by 1.5 to 2 eV in our tests of three dioxides."]}, "run_times": {"relaxation_and_ground_state": ["The learned potential PET-OMat, first guess at the structure, which DFT may not use (13 atoms): 7 s on 4 vCPUs (Intel Xeon).", "r²SCAN single point, 4 runs (13 atoms): from 9 s (54 k-points, light settings) to 25 s (4×4×4 k-mesh, spin-polarised, light settings) on 4 vCPUs (Intel Xeon), summing to 81 s.", "r²SCAN single point, 10 runs (spin-polarised): from 9 s (26 atoms, 3×3×3 k-mesh, light settings) to 83 s (26 atoms, 80 k-points) on 16 vCPUs (Intel Xeon), summing to 5.4 min.", "r²SCAN relaxation (13 atoms, 54 k-points, spin-polarised, 7 steps): 49 s on 16 vCPUs (Intel Xeon).", "r²SCAN single point with band energies, 2 runs (13 atoms, 160 k-points, spin-polarised): 23 s (bands at 46 k-points) and 24 s (bands at 3 k-points) on 16 vCPUs (Intel Xeon).", "r²SCAN single point with band energies (13 atoms, 3×3×3 k-mesh, bands at 11 k-points, spin-polarised): 26 s on 4 vCPUs (Intel Xeon).", "r²SCAN+SOC single point with band energies, 2 runs (13 atoms, 3×3×3 k-mesh): 50 s (bands at 11 k-points) and 84 s (with a search for the band edges over many further k-points) on 16 vCPUs (Intel Xeon).", "Together these used 2.6 vCPU-hours."]}}